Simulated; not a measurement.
{"formula": "EuH2SiO4", "space_group": "I-42d", "property": "Mössbauer parameters", "of": {"nucleus": "151Eu"}, "method": {"name": "r²SCAN", "program": "dft", "known_error": "In our tests its isomer shifts missed 26 measured ones by 1.3 mm/s on average, of a range of 14."}, "notes": ["The parameters are for atoms at rest. Velocities are for the γ ray of 21.54 keV. The coupling is eQVzz, for the ground level's tabulated quadrupole moment Q of +903 mb (Stone, IAEA, INDC(NDS)-0833, 2021).", "The isomer shift is against EuF₃, from the density at the nucleus by a straight line that is fitted to the measured shifts of 26 sites. It spreads the shifts of Eu(II) about half as widely again as they are measured. For Eu(III) it has held only in oxides and a fluoride. Beside Cl and Br, r²SCAN left that ion partly divalent, and its shift 4 mm/s too low. We haven't compared this nucleus's calculated couplings with measured ones.", "Spin–orbit coupling is left out, which can move the gradients at and beside Eu. In our tests it moved some heavy elements' by next to nothing, and Bi's in Bi₂Se₃ by over half.", "The gradients are those of the magnetic state, whose order, uneven filling of the orbitals or slight distortion can give a site a gradient or an asymmetry that the structure's symmetry forbids.", "The line was fitted to shifts from −13.6 to +0.8 mm/s, so one outside that range may be further off.", "The remaining notes are on the crystal's structure and ground state.", "r²SCAN can make the volume of a compound of divalent Eu 5% too small.", "r²SCAN puts europium's filled 4f states too high, so the real gap may be much wider than r²SCAN's.", "r²SCAN can choose the wrong magnetic order, or give one to a crystal that really has none."], "caution": "The crystal's structure or ground state is in some doubt; see the notes after the results.", "structure": {"cell": {"a": 7.19, "c": 6.547}, "sites": [["Eu", "4a", 0, 0, 0], ["H", "8d", 0.3314, 0.25, 0.125], ["Si", "4b", 0, 0, 0.5], ["O", "16e", 0.083, 0.6651, 0.8962]], "relaxed_in": "r²SCAN", "starting_structure": "a calculated one, made by putting other elements into a structure from the Materials Project or the Crystallography Open Database and relaxing it with the learned potential PET-OMat"}, "values": {"sites": {"Eu": {"isomer_shift_mm_per_s": -14.3, "quadrupole_coupling_mm_per_s": -4.94, "Vzz_1e21_V_per_m2": -3.93, "asymmetry": 0, "Vzz_axis": "along c"}}}, "ground_state": {"method": "r²SCAN", "program": "dft", "energy_above_hull_meV_per_atom": 40, "magnetic_order": "ferromagnetic"}, "notes_on_the_results": {"notes": ["No hyperfine field is given, since in our tests at Eu and Gd its contact part was 3 to 8 times the whole measured field.", "The remaining notes are on the crystal's structure and ground state.", "Another structure of this formula, one from OQMD in space group Fdd2, lies 11 meV per atom below the crystal."]}, "run_times": {"this_property": ["r²SCAN single point with electric field gradients (16 atoms, 256 k-points, spin-polarised): 96 s on 4 vCPUs (Intel Xeon)."]}}